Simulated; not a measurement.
{"step": "CHOH* → CH* + OH*", "face": "δ-Ni₂Si(100)", "about": "Part of a network of reactions for the thermal atomic layer deposition of Ni2Si on itself. The slab was cut from the crystal at rev-vdW-DF2's lattice (a = 5.016, b = 3.715, c = 7.040 Å), and is 6.9 Å thick, with its lowest 44% of atoms held and Ni outermost. In rev-vdW-DF2 it had the lowest surface energy, by only 1 to 3%, of 57 endings of 9 low-index faces that aren't polar, each in its smallest cell, at chemical potentials midway between those of the film's equilibria with its two neighbouring solids. In rev-vdW-DF2's tests of this slab with Cl, CO and an adatom, a finer k-mesh than the energies' moved an energy of adsorption by up to 0.007 eV (0.5%), a wider cell (where the site was the same) by 0.009 eV (0.7%), and more held layers by 0.07 eV (5.0%), where the percentages are of those energies' mean size. The film is taken to be this form of the crystal, though it may grow in another, or be amorphous.", "method": "Plane-wave PAW DFT in our DFT code. rev-vdW-DF2 made the structures and vibrations, from starts that learned potentials proposed, and r²SCAN+rVV10, optB88-vdW and RPBE are single points on those structures. optB88-vdW is close kin to rev-vdW-DF2, so their agreement shows little, and RPBE has no dispersion, so it binds large fragments too weakly. A star marks what is adsorbed. Each fragment is alone in its cell on a clean face, where a film that grows is crowded and rough. Energies are electronic, with no zero-point energy unless they say so. The slab is Ni48Si24, with its lowest 32 atoms held, in a cell of 1.05 nm² by 22.5 Å, with a dipole correction. Its k-mesh is 2×2 shifted for structures and 3×3 for energies, which are extrapolated from a Gaussian smearing of 0.2 eV. Each energy had a search for lower electronic states. rev-vdW-DF2's also tested for a magnet, and the other methods have spin only where it found one. Wavenumbers are with the slab held still, so by the reduced mass the stretch of a bond to one of its atoms is too low, by up to about half where that atom is much the lighter. Reactants and products are each at their lowest found, and apart, from runs that aren't among those timed here. Atoms count as bonded within 1.22 times the sum of their covalent radii plus 0.1 Å, and hollows of different stacking aren't told apart.", "search": "The learned potential PET-MAD began 18 scans and 40 guesses with the bonds half made, and refined the lowest, which it also tried at 24 other places. Another learned potential climbed from 32 copies of the lowest tops. DFT tried 3 of the lowest paths, and a lower one may exist. Moves between sites and conformers are taken to be faster than the step. One calculator jumped between all these structures, which is the likely cause of any warning on its trajectory's energy.", "known_errors": ["Against 15 barriers of small molecules on Ru, Rh, Ir and NiAl, derived from measurements (three are those of functionals that match molecular beams, one of them RPBE), the mean absolute error was 0.41 eV (46% of the mean size) in rev-vdW-DF2, 0.50 (55%) in r²SCAN+rVV10, 0.35 (39%) in optB88-vdW and 0.16 (18%) in RPBE. On average rev-vdW-DF2 put the 7 from the gas 0.56 eV (77%) too low, the 5 splittings on the surface 0.29 eV (31%) too low and the 3 recombinations 0.28 eV (22%) too high. In rev-vdW-DF2, 29 differences between them of over 0.2 eV (0.87 on average) were 58% off, and 86% had the right sign. So rev-vdW-DF2 missed our pass mark (0.2 eV and 25%, with differences under 50% off and 85% right in sign). RPBE met it. Trends between faces are barely tested. No measured case had a halogen, a precursor or a large ligand, or was on Mo or a silicide.", "A random 162 steps were searched again on PET-MAD alone, about three times as hard and from another seed. In rev-vdW-DF2 its top was over 0.1 eV lower (about 14% of a typical barrier) in 24, and that much higher in 11. Only 10 of the lower ones were converged saddles that lead to the products, and those were at most 0.5 eV lower.", "As a test of the program alone, VASP made r²SCAN+rVV10 single points on the same structures for 1099 steps of smaller fragments without spin. Its barriers differed from our DFT code's by a mean 0.004 eV (0.6% of their mean size), and by at most 0.03."], "outcome": "The top is a saddle that was converged on DFT's forces, with a negative curvature along its mode. DFT relaxations from its two sides gave the structures before and after it. Those could stop at 0.05 eV/Å, so either may be a shelf and no true minimum.", "top_above_the_reactants_eV": {"rev-vdW-DF2": 0.94, "r²SCAN+rVV10": 0.85, "optB88-vdW": 0.99, "RPBE": 0.99, "range": "0.14 eV, 15% of their mean size (0.14 eV without RPBE)"}, "reaction_energy_eV": {"rev-vdW-DF2": -0.72, "r²SCAN+rVV10": -0.92, "optB88-vdW": -0.71, "RPBE": -0.49, "range": "0.43 eV, 61% of their mean size (0.21 eV without RPBE)", "signs": "agree"}, "rates": {"about": "By transition-state theory, at kT/h over the highest in free energy of the top and the two sides, with no tunnelling, diffusion or count of equivalent paths. Where two fragments meet, a constant is per site, and is to be multiplied by both coverages. The adsorbate's atoms vibrate harmonically on a rigid slab, with imaginary modes and those under 50 cm⁻¹ raised to that, which understates the entropy of what is loosely bound.", "°C": [200, 300, 400], "forward": {"rev-vdW-DF2_zero_point_change_to_the_top_eV": -0.08, "rev-vdW-DF2_prefactor_over_the_top_at_300_°C_per_s": "5.8e+12", "log10_rate_constant_per_s": {"rev-vdW-DF2": [3.6, 5.3, 6.4], "r²SCAN+rVV10": [4.6, 6.1, 7.1], "optB88-vdW": [3.0, 4.8, 6.0], "RPBE": [3.0, 4.8, 6.0], "range": [1.6, 1.3, 1.1], "range_without_RPBE": [1.6, 1.3, 1.1]}}, "backward": {"rev-vdW-DF2_zero_point_change_to_the_top_eV": -0.04, "rev-vdW-DF2_prefactor_over_the_top_at_300_°C_per_s": "1.7e+13", "log10_rate_constant_per_s": {"rev-vdW-DF2": [-4.0, -0.9, 1.2], "r²SCAN+rVV10": [-5.2, -2.0, 0.3], "optB88-vdW": [-4.5, -1.3, 0.9], "RPBE": [-2.1, 0.6, 2.5], "range": [3.1, 2.6, 2.2], "range_without_RPBE": [1.2, 1.1, 0.9]}}}, "in_rev-vdW-DF2": {"apart": {"CHOH*": "C to 1 Ni and 1 Si", "CH*": "C to 3 Ni and 1 Si", "OH*": "O to 1 Ni and 1 Si"}, "along_the_path": {"before": {"eV_against_the_top_on_the_structures_mesh": -0.65, "parting_C1–O3_Å": 1.4, "bonded": "C to 2 Ni and 1 Si; O to 1 Ni"}, "top": {"eV_against_the_top_on_the_structures_mesh": 0.0, "parting_C1–O3_Å": 2.01, "bonded": "C to 2 Ni and 1 Si; O to 1 Ni"}, "after": {"eV_against_the_top_on_the_structures_mesh": -1.53, "parting_C1–O3_Å": 3.0, "bonded": "C to 3 Ni and 1 Si; O to 1 Si"}}, "at_the_top": {"bonds_to_the_slab_Å": {"C1–Ni(s)": [1.9, 1.99], "C1–Si(s)": [1.99], "O3–Ni(s)": [1.9]}, "own_bonds_Å": {"C1–H2": 1.09, "O3–H4": 0.98}, "bader_charge_e": -0.99, "bader_charges_e": {"C1": -0.71, "H2": 0.1, "O3": -0.92, "H4": 0.53}, "work_function_eV": {"clean": 4.95, "with_it": 5.09}, "d_band_centre_of_the_bonded_atoms_when_clean_eV": -1.33, "largest_move_of_a_slab_atom_Å": 0.34, "wavenumbers_cm-1": "301i 102 190 425 441 459 543 703 822 938 3040 3638", "structure_Å": "C1 0.00 0.00 0.89; H2 0.39 0.48 1.80; O3 -1.77 -0.09 1.84; H4 -1.93 -1.04 1.73; Si(s) 0.46 0.60 -0.95; Ni(s) 0.75 -1.53 0.07; Ni(s) -1.68 0.75 0.14"}}, "run_times": ["a search for a fragment's poses with the learned potential PET-MAD (76 atoms): 141 s on 16 vCPUs (AMD EPYC).", "a search for a step's saddles with the learned potential PET-MAD (76 atoms): 584 s on 16 vCPUs (AMD EPYC).", "rev-vdW-DF2 search for a saddle and its ends in our DFT code, with the learned potential PET-MAD choosing the steps (76 atoms): 896 s on 16 vCPUs (AMD EPYC).", "rev-vdW-DF2 relaxation of a slab in our DFT code (72 atoms): 23 s on 16 vCPUs (AMD EPYC).", "rev-vdW-DF2 single point on a slab in our DFT code, with a search for lower electronic states, 3 runs (72 to 76 atoms): 21 to 200 s each on 16 vCPUs (AMD EPYC).", "r²SCAN+rVV10 single point on a slab in our DFT code, with a search for lower electronic states, 2 runs (72 to 76 atoms): 89 to 235 s each on 16 vCPUs (AMD EPYC).", "optB88-vdW single point on a slab in our DFT code, with a search for lower electronic states, 2 runs (72 to 76 atoms): 32 to 44 s each on 16 vCPUs (AMD EPYC).", "RPBE single point on a slab in our DFT code, with a search for lower electronic states, 2 runs (72 to 76 atoms): 26 to 37 s each on 16 vCPUs (AMD EPYC).", "searches for saddles and their ends with a learned potential, and not DFT (76 atoms): 22 s on one shared H100.", "rev-vdW-DF2 force constants of an adsorbate by finite differences in our DFT code (76 atoms): 246 s on 16 vCPUs (AMD EPYC)."]}